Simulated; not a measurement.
{"formula": "La2Au3Zn6", "space_group": "P-62m", "property": "plasma frequency and Fermi velocity", "method": {"name": "r²SCAN", "program": "The DFT code and BoltzTraP2 26.3.1", "known_error": "In our tests on 28 metals, its plasma frequencies missed the measured ones by 13% in the median and were mostly too high, most of all in the magnets Fe and FeSn, at 1.7 and 2.6 times the measured."}, "notes": ["BoltzTraP2 interpolated the bands from 1342 irreducible k-points. The sums over the Fermi surface are at 300 K, without spin–orbit coupling. The plasma frequency is Drude's, unscreened. All electrons are taken to have one mean free path λ, which isn't calculated. Correlations that make electrons heavier are left out."], "values": {"plasma_frequency_eV": 3.66, "rms_fermi_velocity_1e5_m_per_s": 4.87, "resistivity_times_mean_free_path_1e-16_ohm_m2": 19.2, "lowest_plasma_frequency_eV": 3.11, "highest_plasma_frequency_eV": 4.56, "resistivity_times_mean_free_path_along_best_axis_1e-16_ohm_m2": 12.0, "resistivity_times_mean_free_path_along_worst_axis_1e-16_ohm_m2": 27.5}, "structure": {"cell": {"a": 7.693, "c": 4.305}, "sites": [["La", "2c", "1/3", "2/3", 0], ["Au", "3g", 0.3925, 0, 0.5], ["Zn", "3f", 0.1886, 0, 0], ["Zn", "3g", 0.7365, 0, 0.5]], "relaxed_in": "r²SCAN", "starting_structure": "a calculated one from the Alexandria database"}, "ground_state": {"method": "r²SCAN", "program": "dft", "energy_above_hull_meV_per_atom": 51, "magnetic_order": "none"}, "notes_on_the_results": {"notes": ["The plasma frequency is 3.11 eV in the ab plane and 4.56 along c, with a root mean square of 3.66. On their own k-mesh, these sums have 0.43 states per eV and atom at the Fermi level.", "The resistivity times λ is 27.5 × 10⁻¹⁶ Ω m² in the ab plane and 12.0 along c, with a harmonic mean of 19.2."]}, "run_times": {"this_property": ["r²SCAN single point with band energies (11 atoms, 225 k-points, bands at 42 k-points): 26 s on 4 vCPUs (AMD EPYC).", "r²SCAN single point with band energies, 8 runs (11 atoms, 225 k-points): from 12 s (bands at 96 k-points) to 76 s (bands at 1,342 k-points) on 16 vCPUs (AMD EPYC), summing to 5.0 min.", "BoltzTraP2, band interpolation and Boltzmann transport, 5 runs (11 atoms): from 4 s (7 bands, 42 irreducible k-points) to 19 s (8 bands, 1,342 irreducible k-points) on 4 vCPUs (AMD EPYC), summing to 41 s.", "Together these used 84 vCPU-minutes."]}}